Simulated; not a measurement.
{"material": "Ni(001) on PtCoO₂(01−12) (delafossite structure)", "family": "metal films on metallic oxides", "design": {"metal": "Ni(001)", "substrate": "PtCoO2(01-12)"}, "interface": "Ni(001) on PtCoO₂(01−12) (delafossite structure)", "metal_structure": "fcc", "model": "A clean film on a clean face, at 0 K. It is strained to a common cell with at least six of its atoms to a layer, and never to a smaller one or a multiple of that, even where the two lattices match, so it usually meets the face at many different sites. The work of adhesion is the work to part them, or twice the metal's surface energy if that is less. The contact angle follows from it by the Young–Dupré equation.", "method": "r²SCAN+rVV10 with PAW at 450 eV, in the DFT code. The learned potential PET-MAD searched for the face's reconstruction and the film's placing, and DFT relaxed the lowest that it found, with the ceramic's lower half held and the film's outer layers rigid. There is no dipole correction. Each material's crystal and surface energy, and an insulator's band edges, were calculated once beforehand, and aren't among this design's timed runs.", "check_against_measurements": {"summary": "No measurement of wetting was found for these crystals, so the values are unchecked. On insulating oxides and halides, the same method's changes were 0.73 J/m² off, against 0.84 for predicting none.", "properties": {}}, "warnings": ["The pair was screened for reactions by a potential with no spin, which can miss this metal's."], "caution": "Some of these results are doubtful; see the notes after them.", "work_of_adhesion_J_per_m2": 3.15, "work_to_part_J_per_m2": 3.15, "work_to_part_before_sides_relax_J_per_m2": 3.41, "work_to_part_by_PET_MAD_J_per_m2": 2.65, "contact_angle_degrees": 85, "metal_surface_energy_J_per_m2": 2.91, "ceramic_surface_energy_mean_of_both_faces_J_per_m2": 1.89, "first_layer_above_highest_ceramic_atom_angstrom": 1.6, "first_layer_to_nearest_ceramic_atom": {"Ni–O": {"least_angstrom": 1.84, "mean_angstrom": 2.44}, "Ni–Co": {"least_angstrom": 2.46, "mean_angstrom": 2.9}, "Ni–Pt": {"least_angstrom": 2.52, "mean_angstrom": 2.94}}, "in_the_top_angstrom_of_a_cell_of_the_bare_face": "1 O, 1 Co and 1 Pt", "area_angstrom2": 69.0, "film_principal_strains": [0.046, -0.0012], "angle_as_laid_between_film_shortest_in_plane_bond_and_face_shortest_repeat_degrees": 25.9, "k_mesh": [5, 2, 1], "crystals": ["PtCoO₂ is indexed in R-3m, with a = 2.811 Å, c = 17.763 Å, as DFT relaxed it. It started from the Materials Project's entry mp-19210, which PET-MAD relaxed first."], "structure_relaxed_by_PET_MAD": {"cell_angstrom": [[-5.623, 0.0, 0.0], [-2.811, -12.279, 0.0], [0.0, 0.0, 25.832]], "elements": ["O", "O", "O", "O", "Co", "Co", "Co", "Co", "Pt", "Pt", "Pt", "Pt", "O", "O", "O", "O", "O", "O", "O", "O", "Co", "Co", "Co", "Co", "Pt", "Pt", "Pt", "Pt", "O", "O", "O", "O", "O", "O", "O", "O", "Co", "Co", "Co", "Co", "Pt", "Pt", "Pt", "Pt", "O", "O", "O", "O", "O", "O", "O", "O", "Co", "Co", "Co", "Co", "Pt", "Pt", "Pt", "Pt", "O", "O", "O", "O", "Ni", "Ni", "Ni", "Ni", "Ni", "Ni", "Ni", "Ni", "Ni", "Ni", "Ni", "Ni", "Ni", "Ni", "Ni", "Ni", "Ni", "Ni", "Ni", "Ni", "Ni", "Ni", "Ni", "Ni", "Ni", "Ni", "Ni", "Ni", "Ni", "Ni", "Ni", "Ni", "Ni", "Ni", "Ni", "Ni", "Ni", "Ni", "Ni", "Ni", "Ni", "Ni", "Ni", "Ni"], "positions_angstrom": [[-5.624, -2.952, 5.5], [-2.812, -2.952, 5.5], [-5.624, -9.092, 5.5], [-2.812, -9.092, 5.5], [-4.218, -1.882, 6.016], [-1.407, -1.882, 6.016], [-4.218, -8.022, 6.016], [-7.029, -8.022, 6.016], [-5.624, -4.828, 6.072], [-2.812, -4.828, 6.072], [-5.624, -10.968, 6.072], [-2.812, -10.968, 6.072], [-5.623, -0.66, 6.495], [-2.812, -0.66, 6.495], [-5.623, -6.8, 6.495], [-2.812, -6.8, 6.495], [-4.217, -2.287, 7.828], [-1.406, -2.287, 7.828], [-4.217, -8.427, 7.828], [-7.028, -8.427, 7.828], [-5.623, -1.136, 8.325], [-2.811, -1.136, 8.325], [-5.623, -7.276, 8.325], [-2.811, -7.276, 8.325], [-4.217, -4.207, 8.358], [-1.405, -4.207, 8.358], [-4.217, -10.346, 8.358], [-7.028, -10.346, 8.358], [-4.217, -6.131, 8.867], [-1.406, -6.131, 8.867], [-4.217, -12.271, 8.867], [-7.028, -12.271, 8.867], [-5.621, -1.636, 10.159], [-2.812, -1.634, 10.161], [-5.621, -7.776, 10.158], [-2.81, -7.776, 10.158], [-4.217, -0.495, 10.694], [-1.408, -0.499, 10.696], [-4.216, -6.64, 10.69], [-7.028, -6.637, 10.691], [-5.616, -3.571, 10.682], [-2.812, -3.568, 10.682], [-5.616, -9.71, 10.683], [-2.814, -9.71, 10.686], [-5.618, -5.5, 11.228], [-2.812, -5.496, 11.216], [-5.617, -11.632, 11.235], [-2.816, -11.638, 11.227], [-4.224, -1.002, 12.523], [-1.413, -1.017, 12.532], [-4.21, -7.156, 12.519], [-7.038, -7.155, 12.519], [-5.635, -6.03, 13.087], [-2.822, -6.008, 13.086], [-5.642, -12.171, 13.108], [-2.83, -12.139, 13.083], [-4.197, -2.914, 13.079], [-1.383, -2.945, 13.025], [-4.202, -9.067, 13.075], [-7.007, -9.073, 13.024], [-4.233, -4.872, 13.551], [-1.412, -4.892, 13.546], [-4.257, -11.048, 13.702], [-7.042, -11.01, 13.52], [-10.517, -10.05, 15.314], [-8.235, -8.88, 15.229], [-11.501, -7.836, 15.118], [-11.799, -13.418, 15.213], [-9.525, -12.308, 15.248], [-12.843, -11.211, 15.317], [-13.046, -16.756, 15.304], [-10.809, -15.558, 15.312], [-14.118, -14.503, 15.164], [-12.04, -19.013, 15.296], [-15.4, -17.892, 15.24], [-12.184, -9.473, 16.914], [-9.892, -8.38, 16.934], [-7.552, -7.257, 16.907], [-13.477, -12.863, 16.924], [-11.176, -11.743, 16.948], [-8.853, -10.608, 16.956], [-14.732, -16.184, 16.919], [-12.467, -15.066, 16.943], [-10.125, -13.945, 16.921], [-13.739, -18.445, 16.922], [-11.406, -17.311, 16.952], [-10.528, -10.056, 18.599], [-8.228, -8.94, 18.599], [-11.551, -7.824, 18.599], [-11.806, -13.405, 18.599], [-9.506, -12.289, 18.599], [-12.829, -11.172, 18.599], [-13.084, -16.754, 18.599], [-10.784, -15.638, 18.599], [-14.107, -14.521, 18.599], [-12.062, -18.986, 18.599], [-15.384, -17.87, 18.599], [-12.19, -9.498, 20.332], [-9.89, -8.382, 20.332], [-7.589, -7.266, 20.332], [-13.468, -12.847, 20.332], [-11.168, -11.731, 20.332], [-8.867, -10.614, 20.332], [-14.746, -16.196, 20.332], [-12.445, -15.08, 20.332], [-10.145, -13.963, 20.332], [-13.723, -18.428, 20.332], [-11.423, -17.312, 20.332]]}, "structure_relaxed_by_DFT": {"cell_angstrom": [[-5.623, 0.0, 0.0], [-2.811, -12.279, 0.0], [0.0, 0.0, 25.832]], "elements": ["O", "O", "O", "O", "Co", "Co", "Co", "Co", "Pt", "Pt", "Pt", "Pt", "O", "O", "O", "O", "O", "O", "O", "O", "Co", "Co", "Co", "Co", "Pt", "Pt", "Pt", "Pt", "O", "O", "O", "O", "O", "O", "O", "O", "Co", "Co", "Co", "Co", "Pt", "Pt", "Pt", "Pt", "O", "O", "O", "O", "O", "O", "O", "O", "Co", "Co", "Co", "Co", "Pt", "Pt", "Pt", "Pt", "O", "O", "O", "O", "Ni", "Ni", "Ni", "Ni", "Ni", "Ni", "Ni", "Ni", "Ni", "Ni", "Ni", "Ni", "Ni", "Ni", "Ni", "Ni", "Ni", "Ni", "Ni", "Ni", "Ni", "Ni", "Ni", "Ni", "Ni", "Ni", "Ni", "Ni", "Ni", "Ni", "Ni", "Ni", "Ni", "Ni", "Ni", "Ni", "Ni", "Ni", "Ni", "Ni", "Ni", "Ni", "Ni", "Ni"], "positions_angstrom": [[-5.624, -2.952, 5.5], [-2.812, -2.952, 5.5], [-5.624, -9.092, 5.5], [-2.812, -9.092, 5.5], [-4.218, -1.882, 6.016], [-1.407, -1.882, 6.016], [-4.218, -8.022, 6.016], [-7.029, -8.022, 6.016], [-5.624, -4.828, 6.072], [-2.812, -4.828, 6.072], [-5.624, -10.968, 6.072], [-2.812, -10.968, 6.072], [-5.623, -0.66, 6.495], [-2.812, -0.66, 6.495], [-5.623, -6.8, 6.495], [-2.812, -6.8, 6.495], [-4.217, -2.287, 7.828], [-1.406, -2.287, 7.828], [-4.217, -8.427, 7.828], [-7.028, -8.427, 7.828], [-5.623, -1.136, 8.325], [-2.811, -1.136, 8.325], [-5.623, -7.276, 8.325], [-2.811, -7.276, 8.325], [-4.217, -4.207, 8.358], [-1.405, -4.207, 8.358], [-4.217, -10.346, 8.358], [-7.028, -10.346, 8.358], [-4.217, -6.131, 8.867], [-1.406, -6.131, 8.867], [-4.217, -12.271, 8.867], [-7.028, -12.271, 8.867], [-5.618, -1.642, 10.16], [-2.809, -1.64, 10.161], [-5.619, -7.783, 10.16], [-2.808, -7.782, 10.159], [-4.213, -0.496, 10.694], [-1.403, -0.497, 10.697], [-4.212, -6.64, 10.692], [-7.026, -6.637, 10.69], [-5.61, -3.573, 10.68], [-2.811, -3.57, 10.681], [-5.615, -9.714, 10.679], [-2.812, -9.712, 10.682], [-5.616, -5.496, 11.209], [-2.809, -5.492, 11.204], [-5.616, -11.632, 11.215], [-2.812, -11.63, 11.213], [-4.21, -1.005, 12.515], [-1.398, -1.01, 12.516], [-4.204, -7.154, 12.514], [-7.03, -7.147, 12.504], [-5.623, -6.027, 13.075], [-2.807, -6.008, 13.072], [-5.626, -12.161, 13.09], [-2.804, -12.151, 13.08], [-4.193, -2.928, 13.049], [-1.373, -2.948, 12.982], [-4.198, -9.076, 13.041], [-7.01, -9.076, 12.988], [-4.222, -4.878, 13.541], [-1.4, -4.881, 13.539], [-4.24, -11.032, 13.648], [-7.022, -11.005, 13.516], [-10.538, -10.035, 15.3], [-8.258, -8.884, 15.214], [-11.523, -7.835, 15.134], [-11.823, -13.419, 15.225], [-9.538, -12.303, 15.268], [-12.834, -11.196, 15.331], [-13.052, -16.735, 15.31], [-10.823, -15.561, 15.268], [-14.12, -14.487, 15.151], [-12.064, -19.011, 15.302], [-15.398, -17.882, 15.256], [-12.215, -9.477, 16.922], [-9.9, -8.38, 16.937], [-7.573, -7.264, 16.902], [-13.49, -12.858, 16.936], [-11.177, -11.744, 16.943], [-8.877, -10.602, 16.952], [-14.762, -16.167, 16.915], [-12.466, -15.065, 16.941], [-10.133, -13.949, 16.91], [-13.748, -18.436, 16.933], [-11.407, -17.308, 16.944], [-10.54, -10.052, 18.634], [-8.239, -8.936, 18.634], [-11.562, -7.819, 18.634], [-11.817, -13.401, 18.634], [-9.517, -12.284, 18.634], [-12.84, -11.168, 18.634], [-13.095, -16.75, 18.634], [-10.795, -15.633, 18.634], [-14.118, -14.517, 18.634], [-12.073, -18.982, 18.634], [-15.395, -17.866, 18.634], [-12.201, -9.494, 20.367], [-9.901, -8.378, 20.367], [-7.6, -7.261, 20.367], [-13.479, -12.843, 20.367], [-11.178, -11.726, 20.367], [-8.878, -10.61, 20.367], [-14.757, -16.191, 20.367], [-12.456, -15.075, 20.367], [-10.156, -13.959, 20.367], [-13.734, -18.424, 20.367], [-11.434, -17.308, 20.367]]}, "notes_on_the_results": {"known_limit": "There is no Hubbard U, and no spin unless the metal is a magnet, so the oxide's metal ions at the cut face may be poorly described. "}, "run_times": ["search of a film's placings with PET-MAD (108 atoms): 56 s on 16 vCPUs (AMD EPYC).", "r²SCAN+rVV10 relaxation of a slab (108 atoms): 1,274 s on 60 vCPUs (AMD EPYC).", "r²SCAN+rVV10 relaxation of a slab, 4 runs (44 to 64 atoms): 37 to 337 s each on 16 vCPUs (AMD EPYC, Intel Xeon)."]}